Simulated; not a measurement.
{"formula": "Sc6InAl5", "space_group": "Immm", "property": "plasma frequency and Fermi velocity", "method": {"name": "r²SCAN", "program": "The DFT code and BoltzTraP2 26.3.1", "known_error": "In our tests on 28 metals, its plasma frequencies missed the measured ones by 13% in the median and were mostly too high, most of all in the magnets Fe and FeSn, at 1.7 and 2.6 times the measured."}, "notes": ["BoltzTraP2 interpolated the bands from 8410 irreducible k-points. The sums over the Fermi surface are at 300 K, without spin–orbit coupling. The plasma frequency is Drude's, unscreened. All electrons are taken to have one mean free path λ, which isn't calculated. Correlations that make electrons heavier are left out."], "caution": "Some of these results are doubtful; see the notes after them.", "values": {"plasma_frequency_eV": 3.19, "rms_fermi_velocity_1e5_m_per_s": 4.42, "resistivity_times_mean_free_path_1e-16_ohm_m2": 23.4, "lowest_plasma_frequency_eV": 3.12, "highest_plasma_frequency_eV": 3.24, "resistivity_times_mean_free_path_along_best_axis_1e-16_ohm_m2": 22.9, "resistivity_times_mean_free_path_along_worst_axis_1e-16_ohm_m2": 24.3}, "structure": {"cell": {"a": 4.803, "b": 6.821, "c": 14.417}, "sites": [["Sc", "4g", 0, 0.2564, 0], ["Sc", "8l", 0, 0.247, 0.331], ["In", "2b", 0, 0.5, 0.5], ["Al", "2c", 0.5, 0.5, 0], ["Al", "4i", 0, 0, 0.1654], ["Al", "4j", 0.5, 0, 0.3332]], "relaxed_in": "r²SCAN", "starting_structure": "a calculated one from the Alexandria database"}, "ground_state": {"method": "r²SCAN", "program": "dft", "energy_above_hull_meV_per_atom": 27, "magnetic_order": "none"}, "notes_on_the_results": {"notes": ["The plasma frequency is 3.24 eV along a, 3.22 along b and 3.12 along c, with a root mean square of 3.19. On their own k-mesh, these sums have 0.39 states per eV and atom at the Fermi level.", "The resistivity times λ is 22.9 × 10⁻¹⁶ Ω m² along a, 23.0 along b and 24.3 along c, with a harmonic mean of 23.4.", "These figures aren't quite converged: between the two densest k-meshes that were used, the lowest, the middle and the highest plasma frequency differ by 0.13, 0.20 and 0.17 eV, and their root mean square by 5%."]}, "run_times": {"this_property": ["r²SCAN single point with band energies, 16 runs (12 atoms, 192 k-points): from 9 s (bands at 65 k-points) to 50 s (bands at 1,682 k-points) on 16 vCPUs (AMD EPYC), summing to 7.0 min.", "BoltzTraP2, band interpolation and Boltzmann transport, 5 runs (12 atoms, 7 bands): from 3 s (65 irreducible k-points) to 63 s (2,800 irreducible k-points) on 4 vCPUs (AMD EPYC), summing to 80 s.", "BoltzTraP2, band interpolation and Boltzmann transport (12 atoms, 7 bands, 8,410 irreducible k-points): 6.2 min on 32 vCPUs (AMD EPYC).", "Together these used 5.3 vCPU-hours."]}}